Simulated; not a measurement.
{"formula": "IrSbXeF12", "space_group": "Cc", "property": "Mössbauer parameters", "of": {"nucleus": "193Ir"}, "method": {"name": "r²SCAN+rVV10", "program": "dft", "known_error": "These runs use the DFT code's usual PAW data, as the ground state did."}, "notes": ["The hyperfine field rests on the calculated magnetic order, leaves out its orbital and dipolar parts, which can be as large, and isn't given as a value. It has hardly been tested at this nucleus, and may be several times off.", "Spin–orbit coupling is left out, which can move the gradients at and beside Ir, Sb and Xe. In our tests it moved some heavy elements' by next to nothing, and Bi's in Bi₂Se₃ by over half.", "The gradients are those of the magnetic state, whose order, uneven filling of the orbitals or slight distortion can give a site a gradient or an asymmetry that the structure's symmetry forbids.", "The gradient at Ir depends on how its open d shell is filled, which spin–orbit coupling, left out here, can change. In our tests on four salts of Fe with nearly degenerate d orbitals, the splittings were mostly 1.6 to 3 times too large.", "The remaining notes are on the crystal's structure and ground state.", "The ground state's two gaps alone don't show whether spin–orbit coupling has inverted the bands.", "Without a U, the gap in r²SCAN+rVV10 of a compound with moments on an open d shell can be several times too narrow.", "With spin–orbit coupling a gap in r²SCAN+rVV10 is usually too narrow, unless the bands are inverted, so it needn't be nearer the real one than the gap without.", "The magnetic orders were compared without spin–orbit coupling, which is strong on Ir, and can change which is lowest.", "r²SCAN+rVV10 can choose the wrong magnetic order, or give one to a crystal that really has none."], "caution": "The crystal's structure or ground state is in some doubt; see the notes after the results.", "structure": {"cell": {"a": 5.693, "b": 20.453, "c": 7.958, "beta": 89.72}, "sites": [["Ir", "4a", 0, 0.2504, 0], ["Sb", "4a", 0.2447, 0.416, 0.4169], ["Xe", "4a", 0.2448, 0.0848, 0.4175], ["F", "4a", 0.0132, 0.3908, 0.2635], ["F", "4a", 0.0139, 0.4247, 0.584], ["F", "4a", 0.2193, 0.3177, 0.0054], ["F", "4a", 0.2383, 0.1885, 0.9838], ["F", "4a", 0.2394, 0.4948, 0.8615], ["F", "4a", 0.2409, -0.0008, 0.3183], ["F", "4a", 0.2403, 0.1859, 0.5223], ["F", "4a", 0.2524, 0.3193, 0.4897], ["F", "4a", 0.4717, 0.392, 0.2572], ["F", "4a", 0.4788, 0.428, 0.5791], ["F", "4a", 0.4769, 0.2412, 0.2705], ["F", "4a", 0.4941, 0.2587, 0.7299]], "relaxed_in": "r²SCAN+rVV10", "starting_structure": "a calculated one from the Materials Project"}, "values": {"sites": {"Ir": {"isomer_shift_mm_per_s": -0.46, "quadrupole_splitting_mm_per_s": 3.22, "Vzz_1e21_V_per_m2": 19.5, "asymmetry": 0.67, "Vzz_axis": "towards a neighbouring F", "contact_hyperfine_field_T": null}}}, "ground_state": {"method": "r²SCAN+rVV10", "program": "dft", "energy_above_hull_meV_per_atom": 39, "magnetic_order": "antiferromagnetic"}, "notes_on_the_results": {"notes": ["The parameters are for atoms at rest. Velocities are for the γ ray of 73 keV. The splitting has the sign of eQVzz, for the ground level's tabulated quadrupole moment Q of +751 mb (Stone, IAEA, INDC(NDS)-0833, 2021).", "At Ir the calculation gives a contact hyperfine field of size 83.1 T.", "By Löwdin's projections in the DFT code, Ir's d orbitals hold 6.41 electrons, and dxy + dx²−y² − (dxz + dyz)/2 − dz² is +0.54, with z along the axis of Vzz. These counts move charge from anions to cations, so they compare only between sites with like neighbours, and to about 0.03 electron. A positive imbalance makes Vzz more positive, but uneven p orbitals, which aren't counted, often outweigh it.", "The isomer shift is against Ir metal, from the density at the nucleus by a straight line that is fitted to the measured shifts of 7 sites. So few sites make the known error itself unsure, and five of them are complex ions, which we calculated in salts of our own choice.", "The remaining notes are on the crystal's structure and ground state.", "The crystal's relaxation moved far from the starting structure."]}, "run_times": {"this_property": ["r²SCAN+rVV10 single point with electric field gradients (30 atoms, 108 k-points, spin-polarised): 77 s on 16 vCPUs (AMD EPYC).", "r²SCAN+rVV10 single point (30 atoms, 108 k-points, spin-polarised): 1.9 min on 16 vCPUs (AMD EPYC).", "Together these used 51 vCPU-minutes."]}}